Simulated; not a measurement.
{"material": "amorphous La₀.₇P₀.₃O₁.₈ on GaN", "family": "amorphous insulators on GaN and silicon carbide", "design": {"channel": "GaN", "host": "La", "guest": "P", "share": 0.3, "nitrogen": 0}, "what": "band alignment of amorphous La₀.₇P₀.₃O₁.₈ on GaN(0001)", "method": "The line-up is the mean of 10 stacks in r²SCAN, and the insulator's edges are the median of 6 vibrating cells in dielectric-dependent PBE0. All were quenched with the learned potential PET-MAD. The channel's edges are HSE06's, with spin–orbit coupling. The code is our DFT code, but for the channel's lattice and spin–orbit shift and the permittivity, which are VASP's. The interfaces are abrupt, with no interlayer. A stack has a gap if r²SCAN gives it over 0.3 eV at its one k-point. The others are averaged in, and the barriers are unsound if they are the majority. The optical permittivity is from r²SCAN in VASP.", "check_against_measurements": {"summary": "Barriers for holes were compared with 18 photoemission values from three groups, mostly of simple oxides on GaN. A change of insulator within one group's values was 0.63 eV off, against 1.03 eV for predicting no change, but among the metal oxides alone it was hardly better than predicting no change. Barriers for electrons failed the same check (1.6 eV off, no better than no change), and oxynitrides, the interface's own dipole and the other properties are unchecked.", "properties": {"barrier for holes": {"bar": "missed, with an error in a change of 0.63 eV, where 0.5 was allowed and predicting no change gives 1.03", "least_change_taken_as_resolved": "0.65 eV"}}, "failed": {"barrier for electrons": "an error in a change of 1.63 eV, against a bar of 0.50 and 1.60 for predicting no change"}}, "known_limit": "Against 12 measured cases on GaN and SiC, ten of this method's conduction edges were within about 0.8 eV, as often high as low. MgO's was about 3 eV too low, and that of an oxide of Al and Ti 1.5 eV too high. So a change in the barrier for electrons between insulators was no better than predicting none.", "caveats": ["By our own rule, a cell is partly crystallised if its cations' strongest Bragg peak is over half a perfect crystal's. Glassy ones have 0.15 to 0.4 of it, and some lie between.", "The hybrid's gaps of these glasses can miss those of real films by about 2 eV either way. Silica's is 9.9 eV against a measured 8.9 (Afanas'ev and Stesmans, 2000), and MgO's barriers on GaN are 2.3 eV for holes and 0.1 for electrons, against a measured 1.2 and 2.8 (Supardan and colleagues, 2019)."], "against_photoemission": "This very pair wasn't compared. In the check's La₂O₃ on GaN, the barrier for holes is 0.97 eV below one group's measured value. This design may miss by another amount.", "percent_of_stacks_with_a_gap": 100.0, "channel_gap_ev": 3.154, "values": {"electron_barrier_ev": 2.625, "hole_barrier_ev": 0.483, "insulator_gap_ev": 6.261, "density_g_cm3": 5.143, "optical_permittivity": 3.423}, "standard_errors_of_sampling": {"electron_barrier_ev": 0.182, "hole_barrier_ev": 0.219, "insulator_gap_ev": 0.159, "density_g_cm3": 0.047, "optical_permittivity": 0.023}, "partly_crystallised_but_counted_with_the_rest": {"stacks": "0 of 10", "cells_of_the_glass": "0 of 6"}, "definitions": "The barrier for holes is the channel's valence edge less the insulator's, and that for electrons is the insulator's conduction edge less the channel's. By our own rule, the glass's valence edge passes over one filled level for every 20 anions, which in oxides usually puts it 0.2 to 0.7 eV under the highest, and with nitrogen can put it further. Its conduction edge passes over up to as many empty levels that are spread over fewer than ten atoms.", "run_times": ["r²SCAN and HSE06 on the channel's crystal in our DFT code (4 atoms): 11 s on 16 vCPUs (Intel Xeon).", "melt, quench and vibrations of the glass with PET-MAD, 6 runs (95 atoms): 1,522 to 2,296 s each on 4 vCPUs (AMD EPYC).", "r²SCAN relaxation of the glass in our DFT code, 6 runs (95 atoms): 286 to 818 s each on 16 vCPUs (AMD EPYC).", "levels of the glass in our DFT code, once with HSE06 and twice with dielectric-dependent PBE0, 6 runs (95 atoms): 222 to 416 s each on 16 vCPUs (AMD EPYC, Intel Xeon).", "melt and quench of the insulator on the channel with PET-MAD, 10 runs (278 atoms): 1,310 to 2,300 s each on 16 vCPUs (AMD EPYC).", "r²SCAN relaxation of the stack in our DFT code, 10 runs (368 atoms): 522 to 1,281 s each on 16 vCPUs (Intel Xeon)."]}